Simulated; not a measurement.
{"formula": "PbSn2GeTe4", "space_group": "P2/m", "property": "relaxed structure and formation energy", "method": {"name": "r²SCAN+rVV10", "program": "dft"}, "notes": ["A learned potential took the relaxation's first steps, and DFT finished it. No distortion of lower symmetry was looked for, except any that an order of spins or orbitals brings, so the crystal may be unstable against one.", "The values with spin–orbit coupling rest on a further run, with no atom moved. All the others leave it out. In our tests on four compounds of Pb, formation energies lay 0.12 eV per atom below measured enthalpies on average without the coupling, and 0.03 below with it.", "The hull is built from a list of measured and predicted phases of these elements, in the same method. Most of those were relaxed by a learned potential and then loosely by DFT, which in a few left the potential's cell as it was.", "Without spin–orbit coupling, which lowers free atoms of Tl, Pb, Bi and Po, the cohesive energy is too high.", "A label such as Sn1 counts that element's sites, in the structure's order.", "The formation energy is relative to fcc Pb, grey Sn, diamond Ge and trigonal Te.", "Our list of phases has no other structure of this formula, so none was compared.", "Its two gaps alone don't show whether spin–orbit coupling has inverted the bands.", "Without spin–orbit coupling, the gap in r²SCAN+rVV10 of a compound of Pb, Bi or Po can be far wider than the real one, as it is in PbTe and Bi₂Te₃."], "caution": "Some of these results are doubtful; see the notes after them.", "structure": {"cell": {"a": 7.684, "b": 4.438, "c": 7.716, "beta": 109.43}, "sites": [["Pb", "1a", 0, 0, 0], ["Sn", "1e", 0.5, 0.5, 0], ["Sn", "1g", 0.5, 0, 0.5], ["Ge", "1f", 0, 0.5, 0.5], ["Te", "2m", 0.2412, 0, 0.7358], ["Te", "2n", 0.2496, 0.5, 0.2615]], "relaxed_in": "r²SCAN+rVV10", "before_relaxation": {"source": "a calculated one from the Alexandria database", "space_group": "P2/m", "cell": {"a": 7.769, "b": 4.489, "c": 7.797, "beta": 109.41}, "sites": [["Pb", "1a", 0, 0, 0], ["Sn", "1e", 0.5, 0.5, 0], ["Sn", "1g", 0.5, 0, 0.5], ["Ge", "1f", 0, 0.5, 0.5], ["Te", "2m", 0.2404, 0, 0.735], ["Te", "2n", 0.2494, 0.5, 0.2617]]}}, "values": {"formation_energy_eV_per_atom": -0.244, "energy_above_hull_meV_per_atom": 37, "cohesive_energy_eV_per_atom": 3.26, "band_gap_eV": 0.13, "gap_is_direct": true, "least_direct_gap_eV": 0.13, "density_g_per_cm3": 6.88, "volume_Å3_per_atom": 31.01, "magnetic_order": "none", "formation_energy_with_spin_orbit_eV_per_atom": -0.215, "band_gap_with_spin_orbit_eV": 0.07, "least_direct_gap_with_spin_orbit_eV": 0.1, "dimensions_of_bonding": 3, "is_polar": false, "nearest_neighbours_Å": {"Ge–Te": 3.07, "Sn–Te": 3.11, "Pb–Te": 3.18}, "neighbours": {"Pb": "6 Te at 3.18 Å [PbTe₆ octahedron]", "Sn1": "6 Te (4 at 3.21 and 2 at 3.22 Å) [SnTe₆ octahedron]", "Sn2": "6 Te at 3.11 Å [SnTe₆ octahedron]", "Ge": "6 Te at 3.07 Å [GeTe₆ octahedron]", "Te1": "2 Ge at 3.07 Å, 3 Sn (1 at 3.11 and 2 at 3.21 Å) and 1 Pb at 3.18 Å", "Te2": "1 Ge at 3.07 Å, 3 Sn (2 at 3.11 and 1 at 3.22 Å) and 2 Pb at 3.18 Å"}, "lowest_mixture_of_other_formulas": [{"formula": "SnTe", "space_group": "Fm-3m", "share_of_atoms": 0.5, "formation_energy_eV_per_atom": -0.283, "structure_is_from": "the Materials Project"}, {"formula": "GeTe", "space_group": "R-3m", "share_of_atoms": 0.25, "formation_energy_eV_per_atom": -0.069, "structure_is_from": "Alexandria"}, {"formula": "PbTe", "space_group": "Fm-3m", "share_of_atoms": 0.25, "formation_energy_eV_per_atom": -0.489, "structure_is_from": "the Materials Project"}], "energy_above_that_mixture_meV_per_atom": 37}, "notes_on_the_results": {"notes": ["With a gap as narrow as this crystal's, r²SCAN+rVV10 can put the wrong valley lowest, as it does in Ge.", "Through its 6 Te, Pb shares edges with 2 Pb, 6 Sn and 4 Ge, and corners with 6 Sn. Through its 6 Te, Sn1 shares edges with 4 Pb, 6 Sn and 2 Ge, and corners with 6 Ge. Through its 6 Te, Sn2 shares edges with 2 Pb, 6 Sn and 4 Ge, and corners with 6 Pb. Through its 6 Te, Ge shares edges with 4 Pb, 6 Sn and 2 Ge, and corners with 6 Sn.", "No moments survive from a start with parallel spins.", "The band gap is direct, at Γ."], "on_the_method": {"known_error": "On compounds with a large volume per atom in our tests, it missed measured formation enthalpies by 0.06 eV per atom and volumes by 1.7% on average. Its competing phases and elements may have used any of our builds. Put on one zero, their energies agreed within 0.13 meV per atom in nine of ten, but about one magnetic run in fifty ended in another state."}}, "run_times": {"relaxation_and_ground_state": ["The learned potential PET-MAD, first guess at the structure, which DFT may not use (8 atoms): 11 s on 4 vCPUs (AMD EPYC).", "r²SCAN+rVV10 single point, 4 runs (8 atoms): from 8 s (54 k-points, light settings) to 13 s (54 k-points, spin-polarised, light settings) on 4 vCPUs (Intel Xeon), summing to 43 s.", "r²SCAN+rVV10 relaxation, 2 runs (8 atoms): 7 s (80 k-points, 6 steps) and 12 s (144 k-points, 4 steps) on 16 vCPUs.", "r²SCAN+rVV10 single point with band energies (8 atoms, 96 k-points, bands at 134 k-points): 14 s on 16 vCPUs (Intel Xeon).", "r²SCAN+rVV10 single point with band energies, 2 runs (8 atoms, 96 k-points): 13 s (bands at 10 k-points) and 15 s (bands at 20 k-points) on 4 vCPUs (Intel Xeon).", "r²SCAN+rVV10+SOC single point with band energies, 2 runs (8 atoms, 54 k-points): 19 s (bands at 12 k-points) and 30 s (with a search for the band edges over many further k-points) on 16 vCPUs (Intel Xeon).", "Together these used 27 vCPU-minutes."]}}